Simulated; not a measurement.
{"formula": "Cu3Sn", "space_group": "Cmcm", "property": "relaxed structure and ground state", "method": {"name": "r²SCAN0", "program": "dft", "in_general": "The crystal is relaxed with density functional theory in a plane-wave PAW code, using r²SCAN0, a hybrid of r²SCAN with a quarter of exact exchange, with spin. DFT starts from a learned potential's guess (PET-MAD or PET-OMat) where that lies near the starting structure, and from the starting structure too where the guess goes far. A few collinear magnetic orders are tried wherever a moment survives, and the relaxation keeps the starting symmetry unless such an order lowers it. All this is at 0 K, for perfectly ordered crystals, without zero-point energy, spin–orbit coupling, a Hubbard U or long-range dispersion forces. Here r²SCAN relaxes each crystal first and searches its magnetic orders. r²SCAN0 then relaxes it again on a coarser k-mesh, and its energy is corrected to the usual mesh by the change that r²SCAN shows between the two. In HSE06, where we tested it, that leaves an error of about 2 meV per atom in an insulator, and up to 20 in a metal. Where both functionals give a crystal no moments and a gap of over 0.15 eV, and r²SCAN shows that the coarser mesh displaces its structure, that is corrected in the same way."}, "notes": ["r²SCAN0 began from r²SCAN's result, and ran on a coarser k-mesh. Its energy is corrected to the usual mesh by the change that r²SCAN shows between the two, which in a metal leaves it uncertain by 5 to 20 meV per atom."], "structure": {"cell": {"a": 5.353, "b": 48.36, "c": 4.333}, "sites": [["Cu", "4c", 0, 0.0307, 0.25], ["Cu", "4c", 0, 0.1306, 0.25], ["Cu", "4c", 0, 0.231, 0.25], ["Cu", "4c", 0, 0.3311, 0.25], ["Cu", "4c", 0, 0.4314, 0.25], ["Cu", "8g", 0.2381, 0.9842, 0.25], ["Cu", "8g", 0.2468, 0.5844, 0.25], ["Cu", "8g", 0.2478, 0.6844, 0.25], ["Cu", "8g", 0.2483, 0.7843, 0.25], ["Cu", "8g", 0.2482, 0.8843, 0.25], ["Sn", "4c", 0, 0.5336, 0.25], ["Sn", "4c", 0, 0.6337, 0.25], ["Sn", "4c", 0, 0.7334, 0.25], ["Sn", "4c", 0, 0.8334, 0.25], ["Sn", "4c", 0, 0.9331, 0.25]], "relaxed_in": "r²SCAN0", "starting_structure": "a measured one from the Crystallography Open Database", "before_relaxation": {"space_group": "Cmcm", "cell": {"a": 5.52, "b": 47.79, "c": 4.333}, "sites": [["Cu", "4c", 0, 0.0309, 0.25], ["Cu", "4c", 0, 0.1304, 0.25], ["Cu", "4c", 0, 0.2308, 0.25], ["Cu", "4c", 0, 0.3308, 0.25], ["Cu", "4c", 0, 0.4314, 0.25], ["Cu", "8g", 0.2385, 0.984, 0.25], ["Cu", "8g", 0.2466, 0.5841, 0.25], ["Cu", "8g", 0.2474, 0.6843, 0.25], ["Cu", "8g", 0.248, 0.784, 0.25], ["Cu", "8g", 0.2489, 0.8838, 0.25], ["Sn", "4c", 0, 0.5338, 0.25], ["Sn", "4c", 0, 0.6338, 0.25], ["Sn", "4c", 0, 0.7339, 0.25], ["Sn", "4c", 0, 0.8337, 0.25], ["Sn", "4c", 0, 0.9332, 0.25]]}}, "values": {"volume_Å3_per_atom": 14.02, "density_g_per_cm3": 9.16, "formation_energy_eV_per_atom": -0.042, "band_gap_eV": 0.0, "magnetic_order": "none"}, "measured": ["Measured at 293 K: a = 5.520 Å, b = 47.790 Å and c = 4.333 Å (Müller and Lidin, Acta Crystallographica B, 2014; COD 2310774). The relaxed volume is 1.9% smaller. In the measured cell, the relaxed fractional coordinates put every atom within 0.03 Å of its measured place."], "notes_on_the_results": {"notes": ["Relaxed Cu₃Sn: space group Cmcm, 40 atoms in the primitive cell, 14.02 Å³ per atom, 9.16 g/cm³", "Neighbours: Cu1 has 8 Cu (2 at 2.58, 4 at 2.61 and 2 at 2.93 Å) and 4 Sn (2 at 2.68 and 2 at 2.79 Å) [anticuboctahedron]. Cu2, Cu3, Cu4 and Cu5 have 8 Cu at 2.61 to 2.93 Å and 4 Sn at 2.68 to 2.78 Å [anticuboctahedron]. Cu6, Cu7, Cu8, Cu9 and Cu10 have 8 Cu at 2.55 to 2.93 Å and 4 Sn at 2.69 to 2.80 Å [anticuboctahedron]. Sn1, Sn2, Sn3, Sn4 and Sn5 have 12 Cu at 2.68 to 2.80 Å [anticuboctahedron]. The shortest Sn–Sn distance is 3.79 Å.", "Formation energy: −0.042 eV per atom, from fcc Cu (space group Fm-3m) and grey Sn (space group Fd-3m).", "Magnetism: no moments. No lower state with moments came from a search in r²SCAN.", "r²SCAN had relaxed the crystal to 14.03 Å³ per atom.", "Band gap (r²SCAN0): none, so it is a metal."]}, "run_times": {"this_calculation": ["The learned potential PET-MAD, first guess at the structure, which DFT may not use (40 atoms): 15 s on 4 vCPUs (Intel Xeon).", "r²SCAN single point, 6 runs (40 atoms): from 14 s (56 k-points, light settings) to 2.8 min (144 k-points) on 16 vCPUs, summing to 5.5 min.", "r²SCAN single point (40 atoms, 12 k-points): 19 s on 4 vCPUs (AMD EPYC).", "r²SCAN relaxation, 2 runs (40 atoms, 4 steps): 34 s (70 k-points) and 60 s (196 k-points) on 16 vCPUs (AMD EPYC).", "r²SCAN0 relaxation (40 atoms, 12 k-points, 8 steps): 68 min on 32 vCPUs (AMD EPYC).", "Together these used 38 vCPU-hours."]}}